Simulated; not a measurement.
{"formula": "ZnGa2S4", "space_group": "I-4", "property": "relaxed structure and ground state", "method": {"name": "HSEsol", "program": "dft", "in_general": "The crystal is relaxed with density functional theory in a plane-wave PAW code, using HSEsol, a hybrid of PBEsol with a quarter of exact exchange at short range, with spin. DFT starts from a learned potential's guess (PET-MAD or PET-OMat) where that lies near the starting structure, and from the starting structure too where the guess goes far. A few collinear magnetic orders are tried wherever a moment survives, and the relaxation keeps the starting symmetry unless such an order lowers it. All this is at 0 K, for perfectly ordered crystals, without zero-point energy, spin–orbit coupling, a Hubbard U or long-range dispersion forces. Here r²SCAN relaxes each crystal first and searches its magnetic orders. HSEsol then relaxes it again on a coarser k-mesh, and its energy is corrected to the usual mesh by the change that r²SCAN shows between the two. In HSE06, where we tested it, that leaves an error of about 2 meV per atom in an insulator, and up to 20 in a metal. Where both functionals give a crystal no moments and a gap of over 0.15 eV, and r²SCAN shows that the coarser mesh displaces its structure, that is corrected in the same way.", "caveats": ["HSEsol keeps HSE06's screening length, which HSE06's authors chose partly by its agreement with 13 solids' measured band gaps, and this crystal may have been among them."]}, "values": {"volume_Å3_per_atom": 20.44, "density_g_per_cm3": 3.87, "formation_energy_eV_per_atom": -0.88, "band_gap_eV": 3.53, "least_direct_gap_eV": 3.53, "magnetic_order": "none"}, "structure": {"cell": {"a": 5.27, "c": 10.302}, "sites": [["Zn", "2a", 0, 0, 0], ["Ga", "2b", 0, 0, 0.5], ["Ga", "2c", 0, 0.5, 0.25], ["S", "8g", 0.2389, 0.2517, 0.631]], "relaxed_in": "HSEsol", "starting_structure": "a calculated one from the Materials Project", "before_relaxation": {"space_group": "I-4", "cell": {"a": 5.309, "c": 10.415}, "sites": [["Zn", "2a", 0, 0, 0], ["Ga", "2b", 0, 0, 0.5], ["Ga", "2c", 0, 0.5, 0.25], ["S", "8g", 0.2409, 0.2506, 0.6301]]}}, "notes_on_the_results": {"notes": ["Relaxed ZnGa₂S₄: space group I-4, 7 atoms in the primitive cell, 20.44 Å³ per atom, 3.87 g/cm³", "Neighbours: Zn has 4 S at 2.33 Å [ZnS₄ tetrahedron]. Ga1 has 4 S at 2.27 Å [GaS₄ tetrahedron]. Ga2 has 4 S at 2.27 Å [GaS₄ tetrahedron, angles 107 to 115°]. S has 2 Ga at 2.27 Å and 1 Zn at 2.33 Å. The shortest Zn–Ga distance is 3.68 Å and Ga–Ga 3.68 Å.", "Formation energy: −0.880 eV per atom, from hcp Zn (space group P6_3/mmc), α-Ga (space group Cmce) and orthorhombic S₈ (space group Fddd).", "Magnetism: no moments.", "r²SCAN had relaxed the crystal to 20.95 Å³ per atom.", "Band gap (HSEsol): 3.53 eV, direct, at Γ. On this structure r²SCAN's gap is 3.05 eV, and direct."]}, "run_times": {"this_calculation": ["r²SCAN single point, 4 runs (7 atoms): from 3 s (32 k-points) to 10 s (245 k-points) on 4 vCPUs (AMD EPYC), summing to 28 s.", "r²SCAN relaxation (7 atoms, 75 k-points, 3 steps): 9 s on 4 vCPUs (AMD EPYC).", "HSEsol relaxation (7 atoms, 32 k-points, 4 steps): 3.1 min on 16 vCPUs (Intel Xeon).", "r²SCAN single point with band energies, 2 runs (7 atoms, 75 k-points): 5 s (bands at 28 k-points) and 7 s (bands at 80 k-points) on 4 vCPUs (AMD EPYC).", "HSEsol single point with band energies (7 atoms, 32 k-points, bands at 2 k-points): 18 s on 16 vCPUs (Intel Xeon).", "Together these used 58 vCPU-minutes."]}}